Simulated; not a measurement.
{"formula": "Mg6RhIn2", "space_group": "P-62m", "property": "relaxed structure and formation energy", "method": {"name": "r²SCAN", "program": "dft", "known_error": "On alloys and other crystals with few anions or none in our tests, it missed measured formation enthalpies by 0.05 eV per atom and volumes by 1.5% on average. Its competing phases and elements may have used one too. Put on one zero, their energies agreed within 0.13 meV per atom in nine of ten, but about one magnetic run in fifty ended in another state."}, "notes": ["A learned potential took the relaxation's first steps, and DFT finished it. No distortion of lower symmetry was looked for, except any that an order of spins or orbitals brings, so the crystal may be unstable against one.", "The hull is built from a list of measured and predicted phases of these elements, in the same method. Most of those were relaxed by a learned potential and then loosely by DFT, which in a few left the potential's cell as it was.", "In our tests the cohesive energies of 22 transition metals missed by 0.4 eV per atom on average, and a compound carries its elements' errors in proportion.", "The states at the Fermi level are averaged over about 0.1 eV.", "A label such as Mg1 counts that element's sites, in the structure's order.", "The formation energy is relative to hcp Mg, fcc Rh and tetragonal In.", "Our list of phases has no other structure of this formula, so none was compared."], "values": {"formation_energy_eV_per_atom": -0.256, "energy_above_hull_meV_per_atom": 3, "cohesive_energy_eV_per_atom": 2.53, "band_gap_eV": 0.0, "states_at_fermi_level_per_eV_per_atom": 0.29, "unenhanced_sommerfeld_coefficient_mJ_per_K2_per_mol_of_atoms": 0.69, "density_g_per_cm3": 4.27, "volume_Å3_per_atom": 20.66, "magnetic_order": "none", "dimensions_of_bonding": 3, "is_polar": false, "nearest_neighbours_Å": {"Mg–Rh": 2.66, "Mg–In": 3.06}, "neighbours": {"Mg1": "1 Rh at 2.91 Å, 8 Mg (4 at 3.06, 2 at 3.24 and 2 at 3.52 Å) and 4 In at 3.08 Å", "Mg2": "2 Rh at 2.66 Å (75° apart), 2 In at 3.06 Å and 8 Mg (4 at 3.06, 2 at 3.24 and 2 at 3.52 Å)", "Rh": "9 Mg (6 at 2.66 and 3 at 2.91 Å)", "In": "9 Mg (3 at 3.06 and 6 at 3.08 Å) and 2 In at 3.24 Å"}, "shortest_distances_of_other_pairs_Å": {"Rh–Rh": 3.24}, "lowest_mixture_of_other_formulas": [{"formula": "Mg3RhIn", "space_group": "Cmcm", "share_of_atoms": 0.556, "formation_energy_eV_per_atom": -0.377, "structure_is_by_analogy": true}, {"formula": "Mg3In", "space_group": "Pm-3m", "share_of_atoms": 0.444, "formation_energy_eV_per_atom": -0.111, "structure_is_from": "the Materials Project"}], "energy_above_that_mixture_meV_per_atom": 3}, "structure": {"cell": {"a": 8.137, "c": 3.243}, "sites": [["Mg", "3f", 0.3572, 0, 0], ["Mg", "3g", 0.7416, 0, 0.5], ["Rh", "1a", 0, 0, 0], ["In", "2d", "1/3", "2/3", 0.5]], "relaxed_in": "r²SCAN", "before_relaxation": {"source": "a calculated one from the Alexandria database", "space_group": "P-62m", "cell": {"a": 8.219, "c": 3.252}, "sites": [["Mg", "3f", 0.3537, 0, 0], ["Mg", "3g", 0.741, 0, 0.5], ["Rh", "1a", 0, 0, 0], ["In", "2d", "1/3", "2/3", 0.5]]}}, "notes_on_the_results": {"notes": ["The relaxed crystal is itself among the listed phases, one from Alexandria.", "No moments survive from a start with parallel spins."]}, "run_times": {"relaxation_and_ground_state": ["The learned potential PET-MAD, first guess at the structure, which DFT may not use (9 atoms): 12 s on 4 vCPUs (AMD EPYC).", "r²SCAN single point, 4 runs (9 atoms): from 12 s (275 k-points, light settings) to 21 s (275 k-points, spin-polarised, light settings) on 4 vCPUs (AMD EPYC), summing to 69 s.", "r²SCAN relaxation (9 atoms, 300 k-points, 5 steps): 26 s on 4 vCPUs (AMD EPYC).", "r²SCAN single point with band energies (9 atoms, 300 k-points, bands at 118 k-points): 12 s on 16 vCPUs (AMD EPYC).", "Together these used 10 vCPU-minutes."]}}